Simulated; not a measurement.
{"material": "amorphous Ti₅₉Si₃₀Nb₁₁ oxide", "family": "optical oxide films and glasses", "design": {"base": "Ti", "second": "Si", "second_percent": 30, "third": "Nb", "third_percent": 11, "fourth": null, "fourth_percent": 0}, "nominal_atomic_percent": {"Nb": 3.6, "O": 67.27, "Si": 9.82, "Ti": 19.31}, "method": "One cell of this glass, which learned potentials quenched from the melt and DFT then relaxed. One cell's values scatter about the glass's. Springs kept the hot anions from pairing. So fast a quench leaves more disorder than a real glass has, and the composition may really crystallise or unmix. VASP then calculated the cells in r²SCAN+rVV10 at one k-point, without spin. A cell counts as relaxed if no force is over 0.15 eV/Å. A learned potential proposes how the ions follow a strain or a field, and directions in which it slides are pinned. That can leave one cell's modulus a fifth too high. The moduli are Voigt's averages, an upper bound. Neighbours are counted within 1.32 times the cation's usual distance to its three nearest anions, and their means are over the cations. The mean bond length averages each kind of bond's median. The formation energy is from the elements' crystals and molecules, whose runs had their own cutoff and k-meshes, with no correction. The electrons' responses are plain r²SCAN's. The spectrum is of independent electrons on a finer mesh, with the empty bands raised by HSE06's shift. Tauc's line is fitted where α is 30,000 to 200,000 per cm, and no gap is given where it ends well below the cells' lowest transitions. The index is at 633 nm, from ε∞ in a finite field, with that spectrum's dispersion.", "check_against_measurements": {"summary": "Against measurements on dense films and bulk glasses of oxides and oxynitrides, this method's mean error, and its root-mean-square error in a change, were: density 1% low and 5% (45 cases); Young's modulus 18% low and 21% (29 cases); index 1% high and 3% (34 cases); dielectric constant κ 3% low and 37% (76 cases); Tauc gap 13% low and 23% (31 cases, and 1 with no value). Over amorphous materials of all sorts, they were 1% high and 2% for 50 bond lengths, and 1% high and 13% for 53 coordination numbers. No formation energy or thermal conductivity was compared.", "properties": {"density": {"bar": "met", "least_change_taken_as_resolved": "12%"}, "Young's modulus": {"bar": "missed, with an error in a change of 21% (23% among films), against a bar of 11% and 64% for predicting no change", "least_change_taken_as_resolved": "26%"}, "refractive index": {"bar": "missed, with an error in a change of 4.1% among films, against a bar of 3.5% and 19% for predicting no change", "least_change_taken_as_resolved": "7%"}, "dielectric constant κ": {"bar": "missed, with an error in a change of 37% (45% among films), against a bar of 15% and 90% for predicting no change", "least_change_taken_as_resolved": "57%"}, "Tauc gap": {"bar": "missed, with an error in a change of 23%, against a bar of 9% and 39% for predicting no change", "least_change_taken_as_resolved": "26%"}, "mean bond length": {"bar": "missed, with an error in a change of 2.7% among films, against a bar of 2% and 22% for predicting no change", "least_change_taken_as_resolved": "4%"}, "mean coordination number": {"bar": "missed, with an error in a change of 13% (15% among films), against a bar of 10% and 69% for predicting no change", "least_change_taken_as_resolved": "17%"}}}, "atoms_in_the_cell": {"Nb": 2, "O": 65, "Si": 10, "Ti": 20}, "density_g_per_cm3": 3.353, "youngs_modulus_gpa": 97.474, "mean_coordination": 4.938, "mean_bond_length_angstrom": 1.841, "formation_energy_ev_per_atom": -3.123, "static_dielectric_constant": 13.911, "refractive_index": 2.052, "tauc_gap_ev": 4.226, "bulk_modulus_gpa": 72.879, "shear_modulus_gpa": 38.163, "electronic_dielectric_constant": 4.013, "hse06_gap_between_levels_at_gamma_ev": 4.354, "failures": [], "structure_from_the_learned_potential": {"cubic_cell_side_angstrom": 10.673, "positions_angstrom": {"Nb": [[0.067, 1.332, 6.72], [7.209, 4.168, 4.772]], "O": [[7.623, 10.18, 9.085], [9.675, 4.661, 6.955], [0.796, 10.527, 0.102], [5.823, 1.526, 8.512], [5.543, 5.052, 9.904], [5.572, 10.579, 10.529], [2.111, 8.879, 7.017], [7.241, 3.446, 8.772], [1.778, 0.582, 6.077], [7.811, 9.292, 3.898], [7.64, 1.016, 3.059], [4.938, 2.966, 0.27], [8.007, 5.912, 5.29], [6.866, 3.061, 6.039], [9.277, 7.433, 0.692], [1.989, 5.162, 6.586], [1.926, 9.414, 1.976], [7.161, 5.932, 0.803], [3.604, 0.707, 1.388], [2.64, 7.07, 0.422], [9.897, 1.803, 2.127], [3.3, 9.537, 10.064], [0.485, 0.189, 8.381], [7.817, 6.971, 3.005], [9.866, 3.538, 9.952], [0.392, 7.166, 7.006], [9.24, 8.236, 8.427], [5.423, 5.269, 5.271], [8.502, 5.816, 9.14], [0.566, 5.777, 9.898], [1.344, 2.183, 0.564], [2.684, 4.415, 0.034], [9.12, 1.98, 7.66], [8.317, 1.467, 10.412], [9.758, 0.99, 4.727], [1.763, 1.001, 3.286], [7.489, 3.464, 1.205], [3.32, 3.249, 5.101], [9.982, 10.128, 6.472], [4.014, 8.176, 2.573], [0.785, 3.729, 3.032], [3.473, 9.818, 4.724], [1.235, 2.514, 8.079], [3.974, 7.17, 6.322], [3.277, 1.388, 9.663], [6.436, 8.06, 10.0], [7.487, 9.661, 1.219], [3.136, 5.844, 4.013], [9.183, 7.947, 5.23], [6.023, 3.92, 3.23], [1.277, 6.253, 2.256], [6.294, 7.759, 5.245], [2.885, 6.333, 8.752], [4.513, 5.398, 1.989], [6.176, 6.449, 7.603], [3.278, 3.191, 2.652], [5.507, 10.274, 2.92], [8.708, 3.276, 3.959], [0.851, 2.813, 5.644], [9.524, 5.207, 2.025], [3.947, 3.56, 7.881], [10.108, 9.968, 2.721], [10.642, 5.725, 4.436], [0.949, 9.131, 4.702], [0.744, 8.292, 9.513]], "Si": [[2.166, 5.822, 10.121], [8.459, 6.406, 1.653], [7.099, 10.198, 2.717], [2.151, 9.751, 5.635], [0.245, 5.243, 2.915], [7.728, 7.64, 4.489], [5.485, 6.669, 6.143], [8.993, 1.761, 3.511], [4.032, 0.222, 10.576], [6.838, 9.581, 10.386]], "Ti": [[9.03, 2.764, 0.702], [2.394, 6.906, 7.146], [5.96, 4.461, 1.115], [9.898, 9.628, 4.541], [9.871, 6.156, 5.943], [3.141, 6.631, 2.334], [3.099, 2.825, 0.894], [1.404, 1.362, 9.574], [8.938, 4.001, 8.475], [4.261, 4.487, 3.872], [3.732, 9.935, 2.925], [0.053, 8.973, 7.808], [6.682, 6.383, 9.357], [1.883, 8.863, 0.2], [0.691, 0.287, 1.911], [9.915, 7.036, 9.717], [2.439, 3.506, 6.799], [5.298, 3.186, 9.013], [7.636, 1.296, 8.73], [1.847, 2.64, 3.994]]}}, "structure_relaxed_by_dft": {"cubic_cell_side_angstrom": 10.686, "positions_angstrom": {"Nb": [[0.078, 1.33, 6.697], [7.24, 4.224, 4.758]], "O": [[7.641, 10.166, 9.119], [9.664, 4.693, 6.981], [0.794, 10.529, 0.122], [5.861, 1.514, 8.514], [5.571, 5.018, 9.922], [5.554, 10.567, 10.526], [2.104, 8.89, 7.043], [7.279, 3.413, 8.822], [1.79, 0.579, 6.115], [7.836, 9.337, 3.933], [7.66, 1.03, 3.043], [4.942, 2.942, 0.265], [8.033, 5.959, 5.279], [6.907, 3.139, 6.049], [9.239, 7.464, 0.657], [2.006, 5.143, 6.602], [1.932, 9.439, 2.006], [7.127, 5.946, 0.858], [3.599, 0.69, 1.402], [2.61, 7.055, 0.425], [9.93, 1.816, 2.139], [3.279, 9.5, 10.124], [0.457, 0.188, 8.409], [7.801, 7.049, 3.014], [9.938, 3.487, 9.94], [0.433, 7.165, 7.012], [9.259, 8.172, 8.354], [5.437, 5.313, 5.231], [8.484, 5.779, 9.198], [0.552, 5.783, 9.885], [1.348, 2.149, 0.59], [2.665, 4.401, 0.024], [9.15, 1.975, 7.661], [8.384, 1.415, 10.413], [9.757, 1.006, 4.744], [1.743, 1.048, 3.315], [7.524, 3.459, 1.144], [3.33, 3.266, 5.081], [10.017, 10.144, 6.478], [4.028, 8.173, 2.573], [0.805, 3.808, 2.97], [3.48, 9.83, 4.734], [1.254, 2.501, 8.063], [3.978, 7.19, 6.316], [3.243, 1.353, 9.685], [6.431, 8.047, 10.021], [7.473, 9.665, 1.232], [3.102, 5.833, 4.01], [9.227, 7.97, 5.233], [6.056, 3.974, 3.19], [1.23, 6.386, 2.304], [6.326, 7.802, 5.297], [2.895, 6.331, 8.757], [4.475, 5.4, 1.974], [6.179, 6.418, 7.606], [3.307, 3.185, 2.636], [5.521, 10.283, 2.937], [8.713, 3.299, 3.939], [0.855, 2.821, 5.615], [9.509, 5.292, 2.077], [3.965, 3.516, 7.887], [10.125, 10.001, 2.737], [10.681, 5.709, 4.489], [0.965, 9.144, 4.71], [0.714, 8.308, 9.536]], "Si": [[2.16, 5.815, 10.117], [8.434, 6.465, 1.667], [7.115, 10.218, 2.733], [2.162, 9.759, 5.655], [0.23, 5.317, 2.935], [7.75, 7.677, 4.519], [5.495, 6.69, 6.15], [9.009, 1.78, 3.511], [4.007, 0.19, 10.598], [6.828, 9.572, 10.409]], "Ti": [[9.066, 2.732, 0.673], [2.405, 6.892, 7.142], [5.981, 4.448, 1.136], [9.923, 9.651, 4.552], [9.895, 6.188, 5.975], [3.121, 6.649, 2.339], [3.105, 2.811, 0.883], [1.356, 1.369, 9.58], [8.96, 3.97, 8.489], [4.272, 4.509, 3.84], [3.749, 9.933, 2.935], [0.08, 8.982, 7.833], [6.679, 6.368, 9.368], [1.846, 8.856, 0.244], [0.702, 0.31, 1.923], [9.9, 7.031, 9.708], [2.465, 3.484, 6.789], [5.317, 3.166, 9.03], [7.669, 1.261, 8.726], [1.838, 2.706, 3.96]]}}, "run_times": ["melt and quench on the learned potential PET-MAD-S 1.6 (with VASP's single points, to correct its pressure), 6 runs (97 to 104 atoms): 5,677 to 16,029 s each on 4 vCPUs (AMD EPYC, Intel Xeon).", "r²SCAN+rVV10 relaxation in VASP, 6 runs (97 to 104 atoms): 356 to 1,960 s each on 16 vCPUs (AMD EPYC, Intel Xeon).", "r²SCAN response to a field in VASP, 4 runs (97 to 104 atoms): 1,358 to 3,653 s each on 16 vCPUs (AMD EPYC, Intel Xeon).", "r²SCAN response to a field in VASP (again, by damped steps, as the Born charges had missed their sum rule), 2 runs (97 to 101 atoms): 3,703 to 4,615 s each on 16 vCPUs (AMD EPYC).", "r²SCAN+rVV10 force constants in VASP, 4 runs (97 to 104 atoms): 841 to 1,385 s each on 16 vCPUs (AMD EPYC, Intel Xeon).", "r²SCAN+rVV10 elastic constants in VASP, 6 runs (97 to 104 atoms): 1,296 to 2,736 s each on 16 vCPUs (AMD EPYC).", "HSE06 levels in VASP, 4 runs (97 to 104 atoms): 150 to 346 s each on 16 vCPUs (AMD EPYC, Intel Xeon).", "r²SCAN optical spectrum in VASP, 4 runs (97 to 104 atoms): 835 to 1,041 s each on 16 vCPUs (AMD EPYC)."]}